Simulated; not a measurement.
{"formula": "LuNi2Sn", "space_group": "Fm-3m", "property": "plasma frequency and Fermi velocity", "method": {"name": "r²SCAN", "program": "The DFT code and BoltzTraP2 26.3.1", "known_error": "In our tests on 28 metals, its plasma frequencies missed the measured ones by 13% in the median and were mostly too high, most of all in the magnets Fe and FeSn, at 1.7 and 2.6 times the measured."}, "notes": ["BoltzTraP2 interpolated the bands from 286 irreducible k-points. The sums over the Fermi surface are at 300 K, without spin–orbit coupling. The plasma frequency is Drude's, unscreened. All electrons are taken to have one mean free path λ, which isn't calculated. Correlations that make electrons heavier are left out.", "The remaining notes are on the crystal's structure and ground state.", "A real form can lie above another if it is made at high pressure or temperature. DFT can also misrank two forms, as r²SCAN puts rutile above anatase, and hcp Co above bcc."], "caution": "The crystal's structure or ground state is in some doubt; see the notes after the results.", "values": {"plasma_frequency_eV": 4.12, "rms_fermi_velocity_1e5_m_per_s": 4.2, "resistivity_times_mean_free_path_1e-16_ohm_m2": 12.8}, "structure": {"cell": {"a": 6.342}, "sites": [["Lu", "4a", 0, 0, 0], ["Ni", "8c", 0.25, 0.25, 0.25], ["Sn", "4b", 0.5, 0.5, 0.5]], "relaxed_in": "r²SCAN", "starting_structure": "a measured one from the Crystallography Open Database"}, "ground_state": {"method": "r²SCAN", "program": "dft", "energy_above_hull_meV_per_atom": 40, "magnetic_order": "none"}, "notes_on_the_results": {"notes": ["On their own k-mesh, these sums have 0.59 states per eV and atom at the Fermi level.", "The remaining notes are on the crystal's structure and ground state.", "The crystal lies 40 meV per atom above another structure of this formula, one from OQMD in space group P6_3/mmc."]}, "run_times": {"this_property": ["r²SCAN single point with band energies, 5 runs (4 atoms, 9×9×9 k-mesh): from 8 s (bands at 56 k-points) to 16 s (bands at 320 k-points) on 4 vCPUs (AMD EPYC), summing to 59 s.", "BoltzTraP2, band interpolation and Boltzmann transport, 3 runs (4 atoms, 4 bands): from 6 s (56 irreducible k-points) to 7 s (286 irreducible k-points) on 4 vCPUs (Intel Xeon), summing to 19 s.", "Together these used 5.2 vCPU-minutes."]}}